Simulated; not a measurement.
{"formula": "InPO4·2H2O", "space_group": "P2_1/c", "property": "lattice thermal conductivity", "of": {"temperature_K": 600}, "method": {"name": "the phonons' Boltzmann equation with three-phonon, four-phonon and isotope scattering, and wave-like tunnelling between branches, on forces from r²SCAN", "program": "The DFT code, phono3py 4.13 and FourPhonon 1.3, with our own scripts for the force constants", "known_error": "In our tests near 300 K, some in PBEsol, crystals that were too anharmonic for this method or had imaginary modes came out at 0.3 to 4 times the measured value."}, "notes": ["Wavevectors q are in the reciprocal axes of the conventional cell.", "The remaining notes are on the crystal's structure and ground state.", "The gap in r²SCAN is typically 20 to 30% too narrow, by our tests."], "caution": "Some of these results are doubtful; see the notes after them.", "values": {"conductivity_W_per_m_K": null}, "structure": {"cell": {"a": 5.385, "b": 10.391, "c": 10.084, "beta": 118.81}, "sites": [["In", "4e", 0.1229, 0.1714, 0.2111], ["H", "4e", 0.0869, 0.0394, 0.7419], ["H", "4e", 0.3751, 0.1546, 0.5288], ["H", "4e", 0.3589, 0.5466, 0.2891], ["H", "4e", 0.4035, 0.6857, 0.0258], ["P", "4e", 0.2676, 0.6431, 0.6742], ["O", "4e", 0.06, 0.6666, 0.7362], ["O", "4e", 0.161, 0.7091, 0.5193], ["O", "4e", 0.1506, 0.5501, 0.2402], ["O", "4e", 0.2961, 0.4966, 0.66], ["O", "4e", 0.42, 0.1377, 0.447], ["O", "4e", 0.4413, 0.2011, 0.7146]], "relaxed_in": "r²SCAN", "starting_structure": "a measured one from the Crystallography Open Database"}, "ground_state": {"method": "r²SCAN", "program": "dft", "energy_above_hull_meV_per_atom": 0, "magnetic_order": "none"}, "notes_on_the_results": {"notes": ["The conductivity isn't settled, since the calculation gives its phonons a mean width of 24.8% of their frequencies, counting none as over 100%, which is too wide for the method, whose limit is 8%. That width may be the method's error, since the crystal has stiff bonds, with phonons up to 3467 cm⁻¹, and where such bonds swing, as in a molecular ion, this method can overstate four-phonon scattering. Without four-phonon scattering, whose calculated rates are unsure once they are so high, the mean width would be 6.9%. The fitted force constants give no imaginary phonon.", "The solution itself came to 1.56 W/(m K), as a mean over directions. That and the figures below may be far off, and count as no values. In our tests, crystals that were too anharmonic mostly came out at 0.4 to 0.9 times their measured conductivities, but CuI at 4 times. The force constants were fitted to the forces in 70 randomly displaced supercells, with Born charges found by perturbation theory with r²SCAN.", "By direction, the solution came to 1.98 W/(m K) along a, 1.29 along b and 1.56 along c, and its principal values are 1.29, 1.42 and 1.98. The lowest lies along b.", "The heat capacity is 2.98 MJ/(m³ K). In displacements as large as classical thermal motion's, the cubic forces are 23% of the harmonic ones. The strongest bonds set that figure, which says little of a loosely held atom. Over all the modes, most of which carry little heat, the phonons' widths are on average 24.8% of their frequencies, and would be 6.9% without four-phonon scattering. Four-phonon collisions make 47% of the scattering of those that carry the heat.", "Half of the heat is carried by phonons below 55 cm⁻¹, and nine tenths below 113, in a spectrum that reaches 3467 and whose widest gap runs from 1676 to 3153. Half is carried by free paths of over 6.3 nm, in modes that hold 0.47% of the heat capacity. Half is carried by phonons that are faster than 2.9 km/s, and half by those that live longer than 2.0 ps. These medians follow whichever modes still carry the heat, so more scattering can raise them.", "By frequency, 21% of the heat is carried below 40 cm⁻¹, and from there, in steps of 20 cm⁻¹, the shares are 46, 14, 6, 3, 2, 1, 1 and 1%, with 4% above 200. By branch, counted from the lowest at each wavevector, the first 6 carry 25, 27, 9, 14, 4 and 5%, and the other 138 together 16%.", "These are the 8 modes with the largest shares of the heat on this mesh of 63 wavevectors, each with its number of equivalent wavevectors, its frequency, speed and lifetime, and their joint share: branch 4 at q = (1/7, 0, 0), ×2, 58 cm⁻¹, 4.8 km/s, 3.2 ps, 6.8%; branch 2 at q = (1/7, 0, −1/3), ×2, 41 cm⁻¹, 3.1 km/s, 4.4 ps, 4.8%; branch 1 at q = (1/7, 0, −1/3), ×2, 38 cm⁻¹, 3.3 km/s, 3.8 ps, 4.5%; branch 2 at q = (1/7, 1/3, −1/3), ×4, 50 cm⁻¹, 3.5 km/s, 2.0 ps, 4.5%; branch 4 at q = (0, 1/3, 0), ×2, 59 cm⁻¹, 3.9 km/s, 2.5 ps, 4.1%; branch 1 at q = (1/7, 0, 0), ×2, 33 cm⁻¹, 3.4 km/s, 3.7 ps, 3.8%; branch 2 at q = (1/7, 1/3, 0), ×4, 43 cm⁻¹, 2.9 km/s, 2.4 ps, 3.6%; branch 3 at q = (1/7, 0, −1/3), ×2, 51 cm⁻¹, 3.9 km/s, 2.1 ps, 3.5%. The modes nearest Γ also stand for the longer waves that the mesh misses, so their shares, and those of the lowest frequencies, depend on the mesh. The four-phonon rates are sampled at random, so the lifetime and share of a mode that is scattered mostly that way can be far off.", "It would be 34% higher without four-phonon scattering, the same with one isotope of each element, and the same by relaxation times, which treat every collision as resisting the flow. Tunnelling between modes gives 69% of it, or 1.1 W/(m K), which is left out of the shares of the heat above. Our own correction for the longest sound waves, which phono3py's mesh samples poorly, gives 8% of the conductivity. In grains of 100 nm, whose walls scatter every phonon, it is 1.53 W/(m K), or 98% as much. That includes 1.1 W/(m K) of tunnelling, which was calculated again with the walls' scattering added to the modes' widths. Of the heat in those grains, tunnelling aside, half is carried below 56 cm⁻¹ and nine tenths below 123, and the lowest three branches carry 60%. With tunnelling, the conductivity within such a grain is 1.94 W/(m K) along a, 1.27 along b and 1.52 along c. Tunnelling isn't calculated again for the mean values without four-phonon scattering and with one isotope of each element, but is held at 1.1 W/(m K).", "By the fitted force constants, the lowest optical mode at Γ is 42 cm⁻¹, with 52% of its kinetic energy on In and 40% on O; and the lowest mode of the waves that double the cell, at q = (0, 1/2, 0), is 34 cm⁻¹, with 48% of its kinetic energy on In and 40% on O. Under 40 cm⁻¹ the fit can be off by tens of cm⁻¹, and can hide a weak instability. A mode can be low because its atoms are heavy, so these shares needn't show which atom is held most loosely.", "At 600 K its phonons are strongly damped. Heat then also shifts their frequencies, which is left out, and can change the value by a third or more. The widths and the four-phonon share may be too high, and the conductivity too low, since the crystal has stiff bonds, with phonons up to 3467 cm⁻¹, and where such bonds swing, as in a molecular ion, this method can overstate four-phonon scattering. Hydrogen's zero-point motion is large, and its effect on the force constants is left out. In our test, r²SCAN gave LiH 1.5 times its measured conductivity, and NaH 3 times a pressed pellet's.", "A separate calculation of its harmonic spectrum, by frozen waves, found no imaginary mode at its own wavevectors.", "The remaining notes are on the crystal's structure and ground state.", "The crystal's relaxation moved far from the starting structure."]}, "run_times": {"this_property": ["Drawing of randomly displaced supercells: 7 s on 4 vCPUs (Intel Xeon).", "r²SCAN single point, 74 runs: from 9 s (144 atoms, 2 k-points) to 33 s (240 atoms, 4 k-points) on 16 vCPUs (AMD EPYC), summing to 21 min.", "r²SCAN DFPT permittivity and Born charges with their ground state (48 atoms, 24 k-points, further k-points of its own for the field's response): 28 s on 16 vCPUs (AMD EPYC).", "phono3py and FourPhonon, phonon Boltzmann transport with three-phonon scattering and randomly sampled four-phonon processes, after a fit of force constants to given forces (48 atoms, 63 three-phonon q-points): 20 min on 16 vCPUs (AMD EPYC).", "Together these used 11 vCPU-hours."]}}